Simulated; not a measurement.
{"material": "amorphous WO₃", "defect": "interstitial F", "method": "These results are calculated by density functional theory, in the hybrid HSE06 unless a key names another functional. The film is modelled by 6 periodic cells, with no surface, which were chosen from 7 for a low energy and a wide gap. First the learned potential PET-MAD-S 1.6 quenched them from the melt at about 70 K/ps, with springs to keep hot anions from pairing. r²SCAN then aged each by keeping whichever of over 100 local disturbances lowered it, and r²SCAN+rVV10 relaxed it to zero stress. Plain r²SCAN then relaxed its atoms once more. Each site is a random hollow of a cell. The film only relaxes about the defect, and isn't melted or annealed with it, so an impurity that was there during growth may be bonded otherwise. The search can move the defect by a bond or more, and to another place at each charge. Our plane-wave PAW DFT code relaxed each charge at fixed volume and spin, first in r²SCAN (500 eV) from distorted starts and from the neighbouring charges' structures, and then in HSE06 (450 eV) from the best of those, at Γ. Spin–orbit coupling and zero-point motion are left out. Charged cells have Kumagai and Oba's correction, and vertical levels that of Gake et al., both in our own code, with the film's dielectric constants from perturbation theory in r²SCAN, at Γ in one to three of its cells.", "known_error": "In our tests, mostly on vacancies, H and main-group guests in oxides and nitrides, a site's thermodynamic level in HSE06 moved by 0.05 eV in VASP at the same structures (root mean square), by 0.2 in a cell four times as large, and by 0.2 with 60% more starts, which moved a mean of six sites by 0.1. Most hardly moved, and a few by 1 eV or more. Those starts moved HSE06's vertical levels by 0.4 eV, and formation energies in both HSE06 and r²SCAN by 0.2, apart from two sites in Si₃N₄. Where we compared them, HSE06's gaps of such cells lay from about 1.5 eV under measured ones (SiO₂ and AlN) to about 1 over (Nb₂O₅), so whether a level near an edge is in a real film's gap isn't settled.", "check_against_measurements": "In HSE06, eleven vertical levels in amorphous oxides were 0.9 eV from measured absorption, photoemission and detrapping energies (root mean square), which misses our bar of 0.6, though an absorption also has the attraction that these leave out. The error in a change was 1.2 eV, against 2.1 for predicting none. HSE06's thermodynamic levels in two silicate glasses failed against redox potentials in melts: under 80% of pairs were in order, and changes were worse than predicting none. A melt compensates each charge and these cells don't, and the errors follow the defect's charge, by about 1 eV for each unit.", "definitions": "A level is the Fermi level at which two relaxed charges are equal in energy, whatever barrier lies between them. A vertical level keeps the atoms of its first charge, and has no attraction between electron and hole. Each method's edges are its own highest filled and lowest empty levels of the same cell with nothing added. They can be tail states, and they and the film's own traps can lie on the miscoordinated atoms that a fast quench leaves. U is the level at which a charge gains an electron less that at which it loses one. It is given only at sites where every carrier is on or beside the defect, so its mean needn't be the difference of the mean levels. A carrier counts as spread if under about half of it lies in a sphere of 15 atoms' volume. So small a cell can't hold a shallow, hydrogen-like state. A state with no unpaired electron is spin-restricted. Each method has its own state of each charge, which is the lowest that it found, except that one with a spread carrier has to be 0.7 eV lower to count, and one with a carrier trapped elsewhere 0.5 eV. Charges that weren't tried can be lower, as the film itself can trap further carriers. A bond is any contact within 0.45 Å of the covalent radii's sum that no third atom bridges at over 80°. Formation energies have the Fermi level at the method's own valence edge, and exchange atoms with F₂ molecules. They leave out what the glass itself gained, where undoing the defect shows a gain. An atom's spin or share is that in its Voronoi cell.", "charges_tried": ["0", "−1"], "site": "2 of 6", "place_angstrom": [0.63, 10.24, 1.75], "the_host_cells_atoms_by_number_of_bonds_in_r2scan": {"O": {"1": 19, "2": 58, "3": 4}, "W": {"5": 15, "6": 12}}, "structure_before_relaxing_made_from_the_r2scan_host": {"lattice_angstrom": [[9.794, -2.125, -1.981], [-2.135, 13.825, -0.435], [-2.049, -0.356, 15.87]], "positions_angstrom": {"O1": [0.78, 3.39, 9.56], "O2": [3.49, 8.09, 4.12], "O3": [7.04, 2.74, 9.49], "O4": [1.78, 6.83, 13.03], "O5": [-0.27, 7.88, 4.5], "O6": [2.2, 2.24, 11.39], "O7": [0.36, 8.74, 12.01], "O8": [5.17, 2.15, 13.73], "O9": [0.74, 8.05, 9.53], "O10": [2.7, 1.98, 8.86], "O11": [0.16, 4.12, 12.23], "O12": [7.6, 4.04, 3.63], "O13": [1.6, 5.73, 10.34], "O14": [3.06, 12.86, 13.17], "O15": [6.7, 0.85, 7.59], "O16": [-3.79, 3.27, 6.78], "O17": [1.76, 8.35, 6.34], "O18": [1.14, 0.55, 2.62], "O19": [4.11, 7.85, 7.88], "O20": [4.82, 11.45, 7.98], "O21": [-0.67, 11.83, 12.25], "O22": [6.52, 8.84, 3.23], "O23": [2.65, 3.65, 4.34], "O24": [5.3, 9.58, 9.91], "O25": [6.31, 9.47, 0.43], "O26": [5.66, 7.58, 5.26], "O27": [7.62, 1.53, 2.69], "O28": [-0.51, 7.17, 7.31], "O29": [4.57, 9.78, -1.5], "O30": [6.61, 11.49, 11.21], "O31": [6.63, 1.05, 11.46], "O32": [2.16, 10.66, 11.9], "O33": [4.09, 12.03, 10.43], "O34": [2.71, 9.66, 9.32], "O35": [6.29, 10.6, 5.08], "O36": [6.04, -1.4, 5.83], "O37": [7.24, 10.96, 8.69], "O38": [0.91, 2.49, 6.71], "O39": [-0.95, 12.37, 6.04], "O40": [4.49, 6.76, 13.22], "O41": [4.12, 0.53, 11.91], "O42": [4.49, 6.75, 10.45], "O43": [-1.43, 12.28, 0.73], "O44": [1.27, 5.13, 7.83], "O45": [3.73, 10.32, 1.22], "O46": [3.11, 4.63, 12.0], "O47": [-1.84, 11.45, 8.54], "O48": [4.05, 9.77, 6.14], "O49": [-1.33, 9.64, 6.51], "O50": [4.67, 7.76, 1.75], "O51": [3.35, -2.22, 14.69], "O52": [6.8, 6.34, 3.0], "O53": [5.23, 2.81, 2.49], "O54": [-1.17, 12.67, 15.07], "O55": [3.34, 6.13, 5.99], "O56": [4.64, 10.45, 12.72], "O57": [8.07, -0.23, 9.7], "O58": [1.12, 7.19, -2.17], "O59": [-1.34, 3.92, 7.62], "O60": [4.84, 0.87, 9.53], "O61": [8.77, 12.58, -2.27], "O62": [6.22, 11.8, -0.82], "O63": [7.95, -0.48, 4.18], "O64": [2.14, -0.45, 10.26], "O65": [5.45, 3.62, 5.12], "O66": [0.21, 10.73, 9.99], "O67": [8.89, 9.77, 1.45], "O68": [9.02, -2.04, 2.27], "O69": [4.41, 5.65, 3.75], "O70": [6.64, -0.77, 1.62], "O71": [-0.5, 9.56, 14.3], "O72": [-0.48, 2.97, 0.3], "O73": [-2.44, 10.33, 10.89], "O74": [-2.66, 11.1, 14.05], "O75": [-1.06, 5.86, 9.65], "O76": [9.3, 0.35, 1.03], "O77": [1.97, 3.11, 1.66], "O78": [3.4, 3.76, 6.96], "O79": [1.06, 7.68, 15.47], "O80": [2.87, 8.23, 11.2], "O81": [6.25, 12.9, 6.28], "W82": [-1.37, 7.89, 5.78], "W83": [4.08, 8.39, 9.59], "W84": [7.8, 10.71, 0.57], "W85": [3.86, 4.46, 5.2], "W86": [0.3, 6.44, 8.84], "W87": [5.02, 11.34, 6.17], "W88": [3.14, 0.95, 10.46], "W89": [7.45, 0.43, 5.83], "W90": [0.37, 7.89, 13.74], "W91": [-0.54, 11.38, 13.96], "W92": [6.66, 1.11, 9.43], "W93": [7.64, 9.24, 4.65], "W94": [8.11, -0.36, 2.34], "W95": [3.12, 11.07, 13.69], "W96": [0.65, 2.07, 1.54], "W97": [-1.53, 11.64, 10.33], "W98": [1.44, 4.02, 11.14], "W99": [1.84, 3.31, 7.85], "W100": [6.46, 2.58, 3.63], "W101": [1.38, 9.58, 10.7], "W102": [4.5, 9.05, 0.44], "W103": [3.37, 8.0, 5.96], "W104": [5.62, 11.82, 9.71], "W105": [3.34, 6.47, 12.02], "W106": [5.26, 7.28, 3.53], "W107": [-3.26, 12.57, 14.91], "W108": [5.8, 0.74, 13.03], "F109": [0.63, 10.24, 1.75]}}, "gap_in_hse06_ev": 3.94, "gap_in_r2scan_ev": 2.89, "levels": [{"charges": "0/−1", "above_valence_edge_in_hse06_ev": 0.93, "below_conduction_edge_in_hse06_ev": 3.01, "above_valence_edge_in_r2scan_ev": 0.3, "notes_on_hse06": ["Here the spin changes on the atoms beside the F, and hardly on the F itself."]}], "vertical_levels": [{"from_charge": "0", "to_charge": "−1", "above_valence_edge_in_hse06_ev": 2.92, "below_conduction_edge_in_hse06_ev": 1.01}], "states_in_hse06": [{"charge": "0", "unpaired_electrons": 1, "carriers": "on or beside the defect", "lowest_of_the_charges_tried_at_fermi_levels": "below 0.93 eV", "formation_energy_in_hse06_ev": -0.49, "formation_energy_in_r2scan_ev": -0.75, "bonds_of_the_added_F": "W at 1.89 Å", "atoms_with_most_spin": [{"atom": "O71", "spin": 0.78, "from_the_added_atom_angstrom": 2.3, "bonds": "W at 1.99, W at 2.13 Å"}, {"atom": "O7", "spin": 0.17, "from_the_added_atom_angstrom": 4.5, "bonds": "W at 1.88, W at 1.94 Å"}], "other_minima": [{"uncorrected_energy_over_this_in_hse06_ev": -0.27, "unpaired_electrons": 1, "carriers": "some trapped elsewhere in the film"}], "unpaired_electrons_tried_in_either_method": [1], "starts": {"HSE06": 2, "r²SCAN": 22}, "largest_force_ev_per_angstrom": 0.04, "relaxed_positions_of_atoms_that_moved_over_0.15_angstrom": {"O3": [6.89, 2.73, 9.43], "O4": [2.01, 6.71, 13.11], "O7": [0.44, 8.5, 12.04], "O17": [1.78, 8.5, 6.2], "O18": [1.19, 0.81, 2.6], "O21": [-0.71, 11.7, 12.36], "O22": [6.59, 8.82, 3.41], "O25": [6.46, 9.64, 0.52], "O29": [4.74, 9.88, -1.39], "O32": [2.18, 10.54, 12.0], "O35": [6.48, 10.63, 5.18], "O39": [-0.78, 12.26, 6.16], "O40": [4.7, 6.55, 13.0], "O42": [4.47, 6.65, 10.28], "O43": [-1.34, 12.53, 0.75], "O45": [3.92, 10.39, 1.36], "O46": [3.16, 4.52, 11.89], "O47": [-1.77, 11.35, 8.66], "O50": [4.84, 7.81, 1.74], "O54": [-1.13, 13.04, 14.83], "O56": [4.68, 10.61, 12.75], "O58": [1.37, 6.91, -2.0], "O61": [8.77, 12.78, -2.29], "O62": [6.26, 11.96, -0.8], "O66": [0.21, 10.62, 10.16], "O67": [9.04, 10.08, 1.48], "O68": [9.1, -1.83, 2.26], "O71": [-0.41, 9.4, 13.88], "O74": [-2.62, 11.24, 14.21], "O76": [9.28, 0.53, 0.99], "O77": [1.92, 3.36, 1.58], "O79": [1.17, 7.83, 15.51], "W84": [7.92, 10.94, 0.59], "W90": [0.57, 7.67, 13.78], "W91": [-0.52, 11.51, 14.17], "W93": [7.77, 9.19, 4.79], "W94": [8.12, -0.19, 2.3], "W96": [0.65, 2.27, 1.51], "W97": [-1.53, 11.54, 10.5], "W102": [4.68, 9.17, 0.51], "W105": [3.46, 6.34, 11.9], "W107": [-3.23, 12.77, 14.91], "F109": [1.36, 10.96, -0.05]}}, {"charge": "−1", "unpaired_electrons": 0, "lowest_of_the_charges_tried_at_fermi_levels": "above 0.93 eV", "formation_energy_in_hse06_ev": 0.44, "formation_energy_in_r2scan_ev": -0.45, "correction_included_in_hse06_ev": 0.01, "bonds_of_the_added_F": "W at 1.88 Å", "unpaired_electrons_tried_in_either_method": [0], "starts": {"HSE06": 1, "r²SCAN": 10}, "largest_force_ev_per_angstrom": 0.021, "relaxed_positions_of_atoms_that_moved_over_0.15_angstrom": {"O4": [1.96, 6.82, 13.09], "O7": [0.44, 8.49, 11.93], "O8": [5.06, 2.22, 13.61], "O17": [1.77, 8.52, 6.18], "O18": [1.17, 0.81, 2.63], "O21": [-0.74, 11.61, 12.4], "O22": [6.59, 8.81, 3.43], "O25": [6.44, 9.62, 0.5], "O26": [5.57, 7.48, 5.32], "O29": [4.72, 9.89, -1.41], "O33": [4.02, 11.94, 10.31], "O35": [6.49, 10.64, 5.15], "O37": [7.26, 10.83, 8.81], "O39": [-0.77, 12.23, 6.21], "O40": [4.66, 6.63, 13.04], "O42": [4.41, 6.69, 10.3], "O43": [-1.35, 12.54, 0.76], "O45": [3.88, 10.35, 1.32], "O47": [-1.81, 11.33, 8.67], "O48": [4.14, 9.78, 6.0], "O50": [4.84, 7.81, 1.75], "O54": [-1.22, 12.99, 14.79], "O55": [3.18, 6.18, 5.9], "O56": [4.67, 10.61, 12.75], "O58": [1.29, 7.05, -2.03], "O61": [8.73, 12.8, -2.28], "O62": [6.26, 11.97, -0.79], "O67": [9.01, 10.07, 1.49], "O68": [9.06, -1.86, 2.27], "O71": [-0.42, 9.43, 14.06], "O72": [-0.58, 3.14, 0.31], "O73": [-2.52, 10.18, 10.96], "O74": [-2.71, 11.13, 14.24], "O76": [9.24, 0.51, 1.0], "O77": [1.91, 3.34, 1.58], "O79": [1.23, 7.76, 15.48], "W84": [7.89, 10.93, 0.59], "W91": [-0.5, 11.35, 14.21], "W93": [7.77, 9.17, 4.82], "W96": [0.64, 2.26, 1.5], "W97": [-1.55, 11.49, 10.54], "W102": [4.66, 9.14, 0.48], "W107": [-3.13, 12.72, 14.9], "F109": [1.34, 11.21, 0.15]}}]}